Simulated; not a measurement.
{"formula": "AlSb", "space_group": "F-43m", "property": "sound speeds, the Debye temperature, and rough estimates of the thermal conductivity", "method": {"name": "Christoffel's equation for sound, starting from the crystal as relaxed in BLYP", "program": "dft", "run_in": "BLYP", "by_quantity": ["Debye temperature, longitudinal speed of sound, transverse speed of sound: BLYP, from the elastic constants"], "in_general": "The elastic constants, from strained cells in the ground state's own method, give the speeds and the Debye temperature. Cahill's model gives the conductivity of a glass, and Slack's formula a rough one for the crystal, with no scattering calculated and the anharmonicity guessed from Poisson's ratio. In our test on 51 measured crystals, with r²SCAN's elastic constants, Slack's was typically off by a factor of 2.6, either way. The ground state's own program gives the stresses. Our own scripts fit the elastic constants to them, and apply the published formulas."}, "structure": {"cell": {"a": 6.315}, "sites": [["Al", "4a", 0, 0, 0], ["Sb", "4c", 0.25, 0.25, 0.25]], "relaxed_in": "BLYP", "starting_structure": "a measured one from the Crystallography Open Database"}, "values": {"longitudinal_sound_speed_of_a_polycrystal_in_km/s": 4.56, "shear_sound_speed_of_a_polycrystal_in_km/s": 2.73, "Debye_mean_of_the_sound_speeds_in_km/s": 3.0, "highest_sound_speed_in_any_direction_in_km/s": 4.82, "lowest_sound_speed_in_any_direction_in_km/s": 2.32, "acoustic_impedance_of_a_polycrystal_in_MRayl": 17.9, "Debye_temperature_from_the_elastic_constants_in_K": 283, "least_lattice_thermal_conductivity_at_300_K_by_Cahill's_model_in_W/(m_K)": 0.53, "lattice_thermal_conductivity_at_300_K_by_Slack's_formula_in_W/(m_K)": 19.7}, "notes_on_the_results": {"notes": ["Sound, from the elastic constants by the DFT code's BLYP: in a polycrystal 4.56 km/s lengthwise and 2.73 in shear, from a bulk modulus of 42.4 GPa, a shear modulus of 29.3 GPa and a density of 3.92 g/cm³. Its acoustic impedance is 17.9 MRayl.", "The three waves' speeds in km/s are 4.24, 3.05 and 3.05 along a. Over all directions they range from 2.32 to 4.82.", "Debye temperature: 283 K, from a mean speed of 3.00 km/s, which is over the single crystal's directions and weights the slowest waves most.", "Cahill's model gives 0.53 W/(m K) at 300 K for the conductivity that its lattice would have as a glass, which is roughly the least that it could have.", "Slack's formula gives 20 W/(m K) at 300 K, for 2 atoms in the primitive cell and a Grüneisen parameter of 1.36, which is only guessed from Poisson's ratio, 0.22. No scattering of phonons was calculated."]}, "run_times": {"this_calculation": ["BLYP relaxation in a fixed cell for the elastic constants, 2 runs (2 atoms, 9×9×9 k-mesh, 3 steps): 10 s each on 4 vCPUs (Intel Xeon)."]}}